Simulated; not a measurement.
{"formula": "Ni6Pt", "space_group": "C2/m", "property": "band gap", "method": {"name": "HSE06, without phonons or spin–orbit coupling", "program": "dft", "known_error": "In our tests HSE06 closed several narrow gaps, of up to 0.3 eV, and an optical one of 0.75 eV. A zero can also be false where the real crystal has a lower symmetry."}, "notes": ["The remaining notes are on the crystal's structure and ground state.", "r²SCAN can give a metal moments that are too large, or that the real one lacks, and can choose the wrong order."], "values": {"band_gap_eV": 0.0}, "structure": {"cell": {"a": 10.814, "b": 2.571, "c": 6.142, "beta": 111.22}, "sites": [["Ni", "4i", 0.1457, 0, 0.4353], ["Ni", "4i", 0.2795, 0, 0.8517], ["Ni", "4i", 0.4271, 0, 0.2952], ["Pt", "2a", 0, 0, 0]], "relaxed_in": "r²SCAN", "starting_structure": "a calculated one from the Alexandria database"}, "ground_state": {"method": "r²SCAN", "program": "dft", "energy_above_hull_meV_per_atom": 31, "band_gap_eV": 0.0, "band_gap_with_spin_orbit_eV": 0.0, "magnetic_order": "ferromagnetic"}, "notes_on_the_results": {"notes": ["Neither spin has a gap at the Fermi level in HSE06.", "HSE06's result is from a start with a U on the d or f orbitals (but none in the result), which ends 17 meV per atom below the usual start, with no atom moved."]}, "run_times": {"this_property": ["HSE06 single point with band energies, 2 runs (7 atoms, 225 k-points, bands at 14 k-points, spin-polarised): 7.3 to 9.7 min each on 16 vCPUs (AMD EPYC).", "HSE06 single point (7 atoms, 225 k-points, spin-polarised): 3.0 min on 16 vCPUs (AMD EPYC).", "Together these used 5.3 vCPU-hours."]}}